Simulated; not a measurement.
{"formula": "KSnF5", "space_group": "C2/c", "property": "band gap", "method": {"name": "HSE06, without phonons or spin–orbit coupling, but for the values that name the coupling", "program": "dft"}, "notes": ["The change that spin–orbit coupling makes to the gap is from HSE06 made self-consistent with it."], "caution": "The crystal's structure or ground state is in some doubt; see the notes after the results.", "values": {"band_gap_eV": 7.21, "gap_type": "direct", "valence_top_at": "Γ", "conduction_bottom_at": "Γ", "least_direct_gap_eV": 7.21, "band_gap_with_spin_orbit_eV": 7.21, "least_direct_gap_with_spin_orbit_eV": 7.21}, "structure": {"cell": {"a": 9.901, "b": 7.305, "c": 8.177, "beta": 114.51}, "sites": [["K", "4e", 0, 0.4751, 0.25], ["Sn", "4a", 0, 0, 0], ["F", "4e", 0, 0.0409, 0.25], ["F", "8f", 0.0086, 0.2654, 0.9799], ["F", "8f", 0.2137, 0.012, 0.6085]], "relaxed_in": "r²SCAN", "starting_structure": "a calculated one from the Alexandria database"}, "ground_state": {"method": "r²SCAN", "program": "dft", "energy_above_hull_meV_per_atom": 10, "band_gap_eV": 5.77, "band_gap_with_spin_orbit_eV": 5.77, "magnetic_order": "none"}, "notes_on_the_results": {"notes": ["The remaining notes are on the crystal's structure and ground state.", "The crystal lies 10 meV per atom above another structure of this formula, one from our own calculations in space group P-1."], "on_the_method": {"known_error": "In our tests on 19 halides to which it gave over 6 eV, HSE06 was 2 eV narrower than the measured gap on average."}}, "run_times": {"this_property": ["HSE06 single point with band energies (14 atoms, 18 k-points, bands at 4 k-points): 12 s on 16 vCPUs (AMD EPYC).", "HSE06 single point (14 atoms, 16 k-points): 6 s on 16 vCPUs (AMD EPYC).", "HSE06+SOC single point (14 atoms, 16 k-points): 39 s on 16 vCPUs (AMD EPYC).", "Together these used 15 vCPU-minutes."]}}